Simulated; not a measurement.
{"series": "Responses to fields and strains: ZrO2 with n La on cation sites, n Y on cation sites and n anion vacancies, in a cell of 32 formula units, stress-free", "what_changes": "the number n", "about": "These values are gathered from the members' own records, and the series may have further members that aren't given here. A pair of members is compared in the methods that have both. The methods disagree on it if two put it in opposite orders, each by more than any stated margin, and it's otherwise too close to tell if one is within that margin. Signs are counted likewise. A percentage is null where the mean size is within the margin. Agreement between methods doesn't show that they're right.", "quantities": [{"quantity": "the polar phase's mean static permittivity", "methods_and_checks": ["DFT, for one domain at 0 K, from structures that the learned potential PET-MAD proposed. Each functional has its own relaxations. Against measurements, the static permittivity of stress-free cells in r²SCAN+rVV10 had errors of −31 to +145% (8 values) in HfO2 and its alloys and −11 to +27% (6 values) in ZrO2 and its alloys."], "members": [{"member": "n = 0 (Zr32O64)", "r²SCAN+rVV10": 25.0, "r²SCAN": 25.8, "PBEsol": 26.4, "LDA": 24.5, "HSE06": 24.8}, {"member": "n = 1 (Zr30LaYO63)", "r²SCAN+rVV10": 25.5, "r²SCAN": 26.3, "PBEsol": 26.8, "LDA": 25.1, "HSE06": 25.4}, {"member": "n = 2 (Zr28La2Y2O62)", "note": "In every method the polar cell lies 29 to 31% of the way from the pure phase to the tetragonal phase, so its piezoelectric constants can be far from an undistorted one's. The polar phase's ions don't respond linearly to fields of ±1 MV/cm in r²SCAN+rVV10, so its linear values may hold only for much smaller ones.", "r²SCAN+rVV10": 31.0, "r²SCAN": 29.7, "PBEsol": 33.0, "HSE06": 28.3}], "agreement": {"margin": 0.3, "all methods": {"on_each_member's_sign": {"agree": 3, "disagree": 0}, "on_each_pair's_order": {"agree": 3, "disagree": 0}}, "r²SCAN against r²SCAN+rVV10": {"on_each_member's_sign": {"agree": 3, "disagree": 0}, "on_each_pair's_order": {"agree": 3, "disagree": 0}, "mean_difference": 0.1, "mean_absolute_difference_as_percent_of_the_mean_size": 3.6, "mean_absolute_difference_in_changes_between_members_as_percent_of_their_mean_size": 35.0}, "PBEsol against r²SCAN+rVV10": {"on_each_member's_sign": {"agree": 3, "disagree": 0}, "on_each_pair's_order": {"agree": 3, "disagree": 0}, "mean_difference": 1.57, "mean_absolute_difference_as_percent_of_the_mean_size": 5.8, "mean_absolute_difference_in_changes_between_members_as_percent_of_their_mean_size": 11.7}, "HSE06 against r²SCAN+rVV10": {"on_each_member's_sign": {"agree": 3, "disagree": 0}, "on_each_pair's_order": {"agree": 3, "disagree": 0}, "mean_difference": -1.0, "mean_absolute_difference_as_percent_of_the_mean_size": 3.7, "mean_absolute_difference_in_changes_between_members_as_percent_of_their_mean_size": 43.3}, "LDA against r²SCAN+rVV10": {"on_each_member's_sign": {"agree": 2, "disagree": 0}, "on_each_pair's_order": {"agree": 1, "disagree": 0}, "mean_difference": -0.45, "mean_absolute_difference_as_percent_of_the_mean_size": 1.8, "mean_absolute_difference_in_changes_between_members_as_percent_of_their_mean_size": 20.0}}}, {"quantity": "the polar phase's e33, in C/m²", "methods_and_checks": ["DFT, for one domain at 0 K, from structures that the learned potential PET-MAD proposed. Each functional has its own relaxations. Signs are for an axis along the polarisation, as counted from the fluorite structure. This quantity wasn't checked against measurements in HfO2 or ZrO2."], "members": [{"member": "n = 0 (Zr32O64)", "r²SCAN+rVV10": -1.66, "r²SCAN": -1.48, "PBEsol": -1.56, "LDA": -1.78, "HSE06": -1.41}, {"member": "n = 1 (Zr30LaYO63)", "r²SCAN+rVV10": -1.72, "r²SCAN": -1.51, "PBEsol": -1.6, "LDA": -1.85, "HSE06": -1.42}, {"member": "n = 2 (Zr28La2Y2O62)", "note": "In every method the polar cell lies 29 to 31% of the way from the pure phase to the tetragonal phase, so its piezoelectric constants can be far from an undistorted one's. The polar phase's ions don't respond linearly to fields of ±1 MV/cm in r²SCAN+rVV10, so its linear values may hold only for much smaller ones.", "r²SCAN": -0.33, "PBEsol": 0.11}]}, {"quantity": "the polar phase's d33 with its plane clamped, in pm/V", "methods_and_checks": ["DFT, for one domain at 0 K, from structures that the learned potential PET-MAD proposed. Each functional has its own relaxations. Signs are for an axis along the polarisation, as counted from the fluorite structure. This quantity wasn't checked against measurements in HfO2 or ZrO2."], "members": [{"member": "n = 0 (Zr32O64)", "r²SCAN+rVV10": -4.43, "r²SCAN": -3.9, "PBEsol": -4.29, "LDA": -4.76, "HSE06": -3.56}, {"member": "n = 1 (Zr30LaYO63)", "r²SCAN+rVV10": -4.89, "r²SCAN": -4.24, "PBEsol": -4.66, "LDA": -5.25, "HSE06": -3.81}, {"member": "n = 2 (Zr28La2Y2O62)", "note": "In every method the polar cell lies 29 to 31% of the way from the pure phase to the tetragonal phase, so its piezoelectric constants can be far from an undistorted one's. The polar phase's ions don't respond linearly to fields of ±1 MV/cm in r²SCAN+rVV10, so its linear values may hold only for much smaller ones.", "r²SCAN": -0.25, "PBEsol": 2.09, "HSE06": 0.13}]}, {"quantity": "the tetragonal phase's mean static permittivity", "methods_and_checks": ["DFT, for one domain at 0 K, from structures that the learned potential PET-MAD proposed. Each functional has its own relaxations. Against measurements, the static permittivity of stress-free cells in r²SCAN+rVV10 had errors of −31 to +145% (8 values) in HfO2 and its alloys and −11 to +27% (6 values) in ZrO2 and its alloys."], "members": [{"member": "n = 0 (Zr32O64)", "r²SCAN+rVV10": 48.7, "r²SCAN": 56.8, "PBEsol": 51.5, "LDA": 40.2, "HSE06": 52.3}, {"member": "n = 1 (Zr30LaYO63)", "r²SCAN+rVV10": 46.6, "r²SCAN": 53.2, "PBEsol": 50.0, "LDA": 38.6, "HSE06": 49.2}, {"member": "n = 2 (Zr28La2Y2O62)", "note": "In r²SCAN the tetragonal cell has distorted with the cell's own period, and only 76% of the Hf and Zr that could have eight bonds keep them. That can halve its permittivity.", "r²SCAN+rVV10": 34.8, "r²SCAN": 40.8, "PBEsol": 36.7, "LDA": 32.3, "HSE06": 37.6}], "agreement": {"margin": 0.4, "all methods": {"on_each_member's_sign": {"agree": 3, "disagree": 0}, "on_each_pair's_order": {"agree": 3, "disagree": 0}}, "r²SCAN against r²SCAN+rVV10": {"on_each_member's_sign": {"agree": 3, "disagree": 0}, "on_each_pair's_order": {"agree": 3, "disagree": 0}, "mean_difference": 6.9, "mean_absolute_difference_as_percent_of_the_mean_size": 15.9, "mean_absolute_difference_in_changes_between_members_as_percent_of_their_mean_size": 15.1}, "PBEsol against r²SCAN+rVV10": {"on_each_member's_sign": {"agree": 3, "disagree": 0}, "on_each_pair's_order": {"agree": 3, "disagree": 0}, "mean_difference": 2.7, "mean_absolute_difference_as_percent_of_the_mean_size": 6.2, "mean_absolute_difference_in_changes_between_members_as_percent_of_their_mean_size": 10.8}, "LDA against r²SCAN+rVV10": {"on_each_member's_sign": {"agree": 3, "disagree": 0}, "on_each_pair's_order": {"agree": 3, "disagree": 0}, "mean_difference": -6.33, "mean_absolute_difference_as_percent_of_the_mean_size": 14.6, "mean_absolute_difference_in_changes_between_members_as_percent_of_their_mean_size": 43.2}, "HSE06 against r²SCAN+rVV10": {"on_each_member's_sign": {"agree": 3, "disagree": 0}, "on_each_pair's_order": {"agree": 3, "disagree": 0}, "mean_difference": 3.0, "mean_absolute_difference_as_percent_of_the_mean_size": 6.9, "mean_absolute_difference_in_changes_between_members_as_percent_of_their_mean_size": 7.2}}}, {"quantity": "the monoclinic phase's mean static permittivity", "methods_and_checks": ["DFT, for one domain at 0 K, from structures that the learned potential PET-MAD proposed. Each functional has its own relaxations. Against measurements, the static permittivity of stress-free cells in r²SCAN+rVV10 had errors of −31 to +145% (8 values) in HfO2 and its alloys and −11 to +27% (6 values) in ZrO2 and its alloys."], "members": [{"member": "n = 0 (Zr32O64)", "r²SCAN+rVV10": 19.8, "r²SCAN": 20.1, "PBEsol": 20.6, "LDA": 19.5, "HSE06": 19.2}, {"member": "n = 1 (Zr30LaYO63)", "r²SCAN+rVV10": 20.1, "r²SCAN": 20.5, "PBEsol": 21.0, "LDA": 19.7, "HSE06": 19.7}, {"member": "n = 2 (Zr28La2Y2O62)", "r²SCAN+rVV10": 20.6, "r²SCAN": 20.9, "PBEsol": 21.2, "LDA": 20.0, "HSE06": 20.0}], "agreement": {"margin": 0.2, "all methods": {"on_each_member's_sign": {"agree": 3, "disagree": 0}, "on_each_pair's_order": {"agree": 1, "disagree": 0, "too_close_to_tell": 2}}, "r²SCAN against r²SCAN+rVV10": {"on_each_member's_sign": {"agree": 3, "disagree": 0}, "on_each_pair's_order": {"agree": 3, "disagree": 0}, "mean_difference": 0.333, "mean_absolute_difference_as_percent_of_the_mean_size": 1.7, "mean_absolute_difference_in_changes_between_members_as_percent_of_their_mean_size": 12.5}, "PBEsol against r²SCAN+rVV10": {"on_each_member's_sign": {"agree": 3, "disagree": 0}, "on_each_pair's_order": {"agree": 2, "disagree": 0, "too_close_to_tell": 1}, "mean_difference": 0.767, "mean_absolute_difference_as_percent_of_the_mean_size": 3.8, "mean_absolute_difference_in_changes_between_members_as_percent_of_their_mean_size": 37.5}, "LDA against r²SCAN+rVV10": {"on_each_member's_sign": {"agree": 3, "disagree": 0}, "on_each_pair's_order": {"agree": 2, "disagree": 0, "too_close_to_tell": 1}, "mean_difference": -0.433, "mean_absolute_difference_as_percent_of_the_mean_size": 2.1, "mean_absolute_difference_in_changes_between_members_as_percent_of_their_mean_size": 37.5}, "HSE06 against r²SCAN+rVV10": {"on_each_member's_sign": {"agree": 3, "disagree": 0}, "on_each_pair's_order": {"agree": 3, "disagree": 0}, "mean_difference": -0.533, "mean_absolute_difference_as_percent_of_the_mean_size": 2.6, "mean_absolute_difference_in_changes_between_members_as_percent_of_their_mean_size": 25.0}}}]}